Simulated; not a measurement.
{"formula": "Rb2CeTeO6", "space_group": "Fm-3m", "property": "relaxed structure and formation energy", "method": {"name": "r²SCAN", "program": "dft", "known_error": "On oxides and halides in our tests, it missed measured formation enthalpies by 0.07 eV per atom and volumes by 1% on average. Its competing phases and elements may have used any of our builds. Put on one zero, their energies agreed within 0.13 meV per atom in nine of ten, but about one magnetic run in fifty ended in another state."}, "notes": ["A learned potential took the relaxation's first steps, and DFT finished it. No distortion of lower symmetry was looked for, except any that an order of spins or orbitals brings, so the crystal may be unstable against one.", "The values with spin–orbit coupling rest on a further run, with no atom moved. All the others leave it out.", "The hull is built from a list of measured and predicted phases of these elements, in the same method. Most of those were relaxed by a learned potential and then loosely by DFT, which in a few left the potential's cell as it was.", "The formation energy is relative to bcc Rb, fcc Ce, trigonal Te and O₂ molecules.", "Our list of phases has no other structure of this formula, so none was compared.", "The gap in r²SCAN is typically 20 to 30% too narrow, by our tests."], "structure": {"cell": {"a": 8.408}, "sites": [["Rb", "8c", 0.25, 0.25, 0.25], ["Ce", "4a", 0, 0, 0], ["Te", "4b", 0.5, 0.5, 0.5], ["O", "24e", 0.2685, 0, 0]], "relaxed_in": "r²SCAN", "before_relaxation": {"source": "a calculated one from the Alexandria database", "space_group": "Fm-3m", "cell": {"a": 8.494}, "sites": [["Rb", "8c", 0.25, 0.25, 0.25], ["Ce", "4a", 0, 0, 0], ["Te", "4b", 0.5, 0.5, 0.5], ["O", "24e", 0.2674, 0, 0]]}}, "values": {"formation_energy_eV_per_atom": -2.204, "energy_above_hull_meV_per_atom": 0, "cohesive_energy_eV_per_atom": 4.68, "band_gap_eV": 1.77, "gap_is_direct": true, "least_direct_gap_eV": 1.77, "density_g_per_cm3": 5.97, "volume_Å3_per_atom": 14.86, "magnetic_order": "none", "formation_energy_with_spin_orbit_eV_per_atom": -2.198, "band_gap_with_spin_orbit_eV": 1.68, "least_direct_gap_with_spin_orbit_eV": 1.68, "dimensions_of_bonding": 3, "is_polar": false, "nearest_neighbours_Å": {"Te–O": 1.95, "Ce–O": 2.26, "Rb–O": 2.98}, "neighbours": {"Rb": "12 O at 2.98 Å [RbO₁₂ cuboctahedron]", "Ce": "6 O at 2.26 Å [CeO₆ octahedron]", "Te": "6 O at 1.95 Å [TeO₆ octahedron]", "O": "1 Te at 1.95 Å, 1 Ce at 2.26 Å and 4 Rb at 2.98 Å"}, "shortest_distances_of_other_pairs_Å": {"Rb–Ce": 3.64}, "lowest_mixture_of_other_formulas": [{"formula": "Rb2TeO4", "space_group": "P4_122", "share_of_atoms": 0.7, "formation_energy_eV_per_atom": -1.517, "structure_is_by_analogy": true}, {"formula": "CeO2", "space_group": "Fm-3m", "share_of_atoms": 0.3, "formation_energy_eV_per_atom": -3.718, "structure_is_from": "the Materials Project"}], "energy_above_that_mixture_meV_per_atom": -26}, "notes_on_the_results": {"notes": ["Through its 6 O, Ce shares corners with 6 Te. Through its 6 O, Te shares corners with 6 Ce. That count leaves out Rb.", "The relaxed crystal is itself among the listed phases, one from Alexandria.", "No moments survive from a start with parallel spins.", "The band gap is direct, at Γ."]}, "run_times": {"relaxation_and_ground_state": ["The learned potential PET-MAD, first guess at the structure, which DFT may not use (10 atoms): 11 s on 4 vCPUs (AMD EPYC).", "r²SCAN single point, 3 runs (10 atoms): from 4 s (4×4×4 k-mesh) to 8 s (4×4×4 k-mesh, spin-polarised) on 4 vCPUs, summing to 19 s.", "r²SCAN relaxation (10 atoms, 4×4×4 k-mesh, 5 steps): 6 s on 4 vCPUs (AMD EPYC).", "r²SCAN single point with band energies, 2 runs (10 atoms, 4×4×4 k-mesh): 4 s (bands at 2 k-points) and 5 s (bands at 32 k-points) on 4 vCPUs.", "r²SCAN+SOC single point with band energies (10 atoms, 4×4×4 k-mesh, bands at 8 k-points): 6 s on 4 vCPUs (AMD EPYC).", "Together these used 3.4 vCPU-minutes."]}}